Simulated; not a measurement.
{"formula": "C15H10BF2N3O2", "space_group": "P-1", "property": "spin–orbit splittings at the band edges", "method": {"name": "r²SCAN with spin–orbit coupling", "program": "dft", "known_error": "In our tests on 11 semiconductors with no atom heavier than tellurium, r²SCAN's split-off energies were typically 5% under the measured ones (in Carrier and Wei, arXiv:cond-mat/0403409), while its gaps are usually too narrow, and its spin splittings have had only one test against measurement (Sakano et al., arXiv:1205.3005)."}, "notes": ["The bands, and so the gap, were made self-consistent with spin–orbit coupling, with no atom moved.", "The crystal has an inversion, which with time reversal keeps every level twofold, so no band's spins are split.", "Coordinates of k are in the reciprocal axes of the conventional cell."], "caution": "The crystal's structure or ground state is in some doubt; see the notes after the results.", "structure": {"cell": {"a": 7.862, "b": 7.844, "c": 10.808, "alpha": 87.73, "beta": 83.81, "gamma": 73.02}, "sites": [["C", "2i", 0.0088, 0.0076, 0.2473], ["C", "2i", 0.044, 0.1942, 0.4216], ["C", "2i", 0.0438, 0.5764, 0.1429], ["C", "2i", 0.0634, 0.825, 0.2208], ["C", "2i", 0.1185, 0.0809, 0.3203], ["C", "2i", 0.1522, 0.2621, 0.4867], ["C", "2i", 0.1427, 0.8804, 0.8017], ["C", "2i", 0.1928, 0.5284, 0.2107], ["C", "2i", 0.2058, 0.6838, 0.2606], ["C", "2i", 0.217, 0.6936, 0.7961], ["C", "2i", 0.3029, 0.0362, 0.2857], ["C", "2i", 0.3343, 0.2154, 0.4495], ["C", "2i", 0.3537, 0.6476, 0.8731], ["C", "2i", 0.3619, 0.8066, 0.9239], ["C", "2i", 0.4117, 0.1026, 0.3502], ["H", "2i", 0.0108, 0.5087, 0.9065], ["H", "2i", 0.098, 0.7727, 0.5496], ["H", "2i", 0.0968, 0.3493, 0.5654], ["H", "2i", 0.1749, 0.6046, 0.7413], ["H", "2i", 0.2795, 0.3949, 0.2199], ["H", "2i", 0.3035, 0.6957, 0.3199], ["H", "2i", 0.361, 0.9517, 0.2065], ["H", "2i", 0.4381, 0.5153, 0.8905], ["H", "2i", 0.4523, 0.8258, 0.9873], ["H", "2i", 0.4459, 0.9307, 0.676], ["B", "2i", 0.208, 0.1451, 0.9073], ["O", "2i", 0.3814, 0.4015, 0.5943], ["O", "2i", 0.3879, 0.7696, 0.513], ["N", "2i", 0.0336, 0.247, 0.8516], ["N", "2i", 0.2367, 0.9459, 0.881], ["N", "2i", 0.4502, 0.288, 0.5149], ["F", "2i", 0.1954, 0.1752, 0.0343], ["F", "2i", 0.3505, 0.2013, 0.8489]], "relaxed_in": "r²SCAN+rVV10", "starting_structure": "a measured one from the Crystallography Open Database"}, "values": {"r²SCAN_gap_without_the_coupling_eV": 1.63, "r²SCAN_gap_with_the_coupling_eV": 1.63, "valence_top_at": "zone-boundary point k = (0.5, 0, 0.5)", "conduction_bottom_at": "zone-boundary point k = (0.5, 0, 0)", "valence_spin_splitting_meV": 0, "valence_spin_splitting_coefficient_α_eV_Å": 0, "conduction_spin_splitting_meV": 0, "conduction_spin_splitting_coefficient_α_eV_Å": 0}, "ground_state": {"method": "r²SCAN+rVV10", "program": "dft", "energy_above_hull_meV_per_atom": 343, "magnetic_order": "none"}, "notes_on_the_results": {"notes": ["Without the coupling, neither edge is a threefold level that lies clear of the other bands, so no split-off energy is given.", "The remaining notes are on the crystal's structure and ground state.", "Its volume ends 7% smaller than in the measured structure from which it began. The calculation leaves out thermal and zero-point expansion.", "In our tests on crystals of molecules, so narrow a gap in r²SCAN+rVV10 was typically 25 to 40% narrower than HSE06's, which may itself be too narrow."]}, "run_times": {"this_property": ["r²SCAN single point, 2 runs (66 atoms): 17 s (18 k-points) and 55 s (64 k-points) on 16 vCPUs (Intel Xeon).", "r²SCAN single point with band energies, 3 runs (66 atoms, 18 k-points): from 14 s (bands at 45 k-points) to 95 s (bands at 87 k-points) on 16 vCPUs, summing to 2.2 min.", "r²SCAN+SOC single point with band energies (66 atoms, 18 k-points, with a search for the band edges over many further k-points): 55 s on 16 vCPUs (Intel Xeon).", "Together these used 69 vCPU-minutes."]}}